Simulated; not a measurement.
{"material": "amorphous Si₀.₈B₀.₂O₁.₃₈N₀.₃₅ on InAs", "family": "amorphous insulators on silicon, germanium and other cubic channels", "design": {"channel": "InAs", "host": "Si", "guest": "B", "share": 0.2, "nitrogen": 0.2}, "what": "one periodic stack of amorphous Si₀.₈B₀.₂O₁.₃₈N₀.₃₅ and InAs(001), with two interfaces", "formula": "In48As40B13N25O100Si53", "method": "A stack is periodic, with two abrupt interfaces on InAs(001), and has no native oxide, interlayer, hydrogen or fixed charge. Both of the channel's faces end in In. The insulator has just enough extra anions to take the electrons of the faces' cut bonds. The insulator was melted and quenched between the faces by the learned potential PET-MAD, with every mass set to 25 u, under restraints that keep the channel whole, its back bonds free of anions, the anions apart and the film unpolarised. Then r²SCAN relaxed it for up to about eight steps at one k-point, with the channel's inner planes held, and lined up the two sides by the potentials at their atoms. The insulator's edges are medians over 6 cells of the glass alone, which PET-MAD quenched and r²SCAN relaxed. They are from PBE0 with 1/ε∞ of exact exchange, in one snapshot of PET-MAD's zero-point and 300 K vibrations. The channel's edges are HSE06's at r²SCAN's lattice, with the valence edge raised as spin–orbit coupling raises r²SCAN's. The code is our DFT code, but for the channel's lattice and spin–orbit shift and the glass's ε∞, which are VASP's.", "check_against_measurements": {"summary": "This method failed its check, against internal photoemission from one group on 12 channels and photoemission from seven groups on silicon. Between channels, a change in the insulator's conduction edge over the channel's valence edge was 0.68 eV off (root mean square), where 0.5 was allowed and predicting no change gives 0.70. A change of insulator was 0.69 eV off for electrons, against 0.64, and 0.87 for holes, against 0.92. Without silica, both were about twice as far off as predicting no change. Against internal photoemission, the conduction edges of insulators other than silica lay 0.5 eV too low on silicon, on average, and 0.5 eV too high on germanium. Barriers for holes were 0.7 eV too high on average, and Al₂O₃'s and HfO₂'s on silicon 0.9 to 2.3 eV too high. Nine of the alloy channels weren't compared, SiGe among them. The channel's gap, which the barrier for electrons subtracts, is unchecked, as are the density, the permittivity and the bonds.", "properties": {}}, "caveats": ["The potential feels no long-range field, and it sets where the ions near the interface end up, and so the interface's dipole. Melting eight pairs again in r²SCAN moved their mean barriers by up to 0.7 eV, and the standard errors leave that out.", "A stack has a gap if r²SCAN gives it over 0.3 eV at its one k-point. The others are averaged in, and the mean is unsound if they are the majority.", "By our own rule, a cell is partly crystallised if its cations' strongest Bragg peak is over half a perfect crystal's. Glassy ones have 0.15 to 0.4 of it, and some lie between.", "The hybrid's gaps of these glasses can miss those of real films by about 2 eV either way. Silica's is 9.9 eV against a measured 8.9 (Afanas'ev and Stesmans, 2000)."], "this_stack": {"electron_barrier_ev": null, "hole_barrier_ev": null, "r2scan_gap_at_one_k_point_ev": 0.11}, "mean_of_all_stacks": {"electron_barrier_ev": null, "hole_barrier_ev": null, "percent_with_a_gap": 40.0}, "partly_crystallised": false, "strongest_bragg_peak_of_the_cations": 0.13, "mean_atom_of_the_channel_faces": {"bonds_to_insulator_anions": 1.938, "bonds_to_insulator_cations": 0.062, "bonds_along_the_face": 0.0, "share_with_under_four_bonds": 0.062}, "largest_force_left_ev_angstrom": 0.029, "quench_ps": 13.8, "structure_from_learned_potential": {"lattice_angstrom": [[12.219, 0.0, 0.0], [0.0, 12.219, 0.0], [0.0, 0.0, 34.33]], "sites_fractional": [["In", 0.9964, 0.9772, 0.4506], ["In", 0.2304, 0.2662, 0.4556], ["In", 0.0267, 0.5411, 0.4567], ["In", 0.2638, 0.7135, 0.427], ["In", 0.4803, 0.023, 0.4512], ["In", 0.7922, 0.2532, 0.4447], ["In", 0.4963, 0.4678, 0.4477], ["In", 0.7559, 0.7621, 0.4221], ["As", 0.117, 0.3888, 0.407], ["As", 0.3582, 0.1395, 0.4049], ["As", 0.1306, 0.8708, 0.4008], ["As", 0.3985, 0.5946, 0.3917], ["As", 0.6443, 0.3726, 0.4033], ["As", 0.8894, 0.1112, 0.4002], ["As", 0.6116, 0.9038, 0.4], ["As", 0.8993, 0.6229, 0.3976], ["In", 0.0034, 0.2543, 0.3572], ["In", 0.2536, 0.0035, 0.3567], ["In", 0.0082, 0.7563, 0.3534], ["In", 0.2429, 0.4917, 0.3545], ["In", 0.5042, 0.2518, 0.3589], ["In", 0.7513, 0.0079, 0.3546], ["In", 0.5051, 0.7551, 0.3556], ["In", 0.7541, 0.5027, 0.3566], ["As", 0.125, 0.125, 0.3114], ["As", 0.375, 0.375, 0.3114], ["As", 0.125, 0.625, 0.3114], ["As", 0.375, 0.875, 0.3114], ["As", 0.625, 0.125, 0.3114], ["As", 0.875, 0.375, 0.3114], ["As", 0.625, 0.625, 0.3114], ["As", 0.875, 0.875, 0.3114], ["In", 0.0, 0.0, 0.2669], ["In", 0.25, 0.25, 0.2669], ["In", 0.0, 0.5, 0.2669], ["In", 0.25, 0.75, 0.2669], ["In", 0.5, 0.0, 0.2669], ["In", 0.75, 0.25, 0.2669], ["In", 0.5, 0.5, 0.2669], ["In", 0.75, 0.75, 0.2669], ["As", 0.125, 0.375, 0.2225], ["As", 0.375, 0.125, 0.2225], ["As", 0.125, 0.875, 0.2225], ["As", 0.375, 0.625, 0.2225], ["As", 0.625, 0.375, 0.2225], ["As", 0.875, 0.125, 0.2225], ["As", 0.625, 0.875, 0.2225], ["As", 0.875, 0.625, 0.2225], ["In", 0.0, 0.25, 0.178], ["In", 0.25, 0.0, 0.178], ["In", 0.0, 0.75, 0.178], ["In", 0.25, 0.5, 0.178], ["In", 0.5, 0.25, 0.178], ["In", 0.75, 0.0, 0.178], ["In", 0.5, 0.75, 0.178], ["In", 0.75, 0.5, 0.178], ["As", 0.125, 0.125, 0.1335], ["As", 0.375, 0.375, 0.1335], ["As", 0.125, 0.625, 0.1335], ["As", 0.375, 0.875, 0.1335], ["As", 0.625, 0.125, 0.1335], ["As", 0.875, 0.375, 0.1335], ["As", 0.625, 0.625, 0.1335], ["As", 0.875, 0.875, 0.1335], ["In", 0.9913, 0.0097, 0.0904], ["In", 0.2378, 0.2597, 0.0883], ["In", 0.9904, 0.5103, 0.0896], ["In", 0.2528, 0.7506, 0.0902], ["In", 0.4932, 0.0036, 0.0895], ["In", 0.7433, 0.2591, 0.0901], ["In", 0.4958, 0.5052, 0.0933], ["In", 0.7451, 0.7598, 0.0888], ["As", 0.1065, 0.3872, 0.0446], ["As", 0.3699, 0.1298, 0.0444], ["As", 0.1159, 0.871, 0.0503], ["As", 0.3937, 0.6386, 0.047], ["As", 0.6188, 0.3929, 0.0482], ["As", 0.8857, 0.157, 0.0469], ["As", 0.6344, 0.9035, 0.0414], ["As", 0.8697, 0.643, 0.0408], ["In", 0.9513, 0.3154, 0.9945], ["In", 0.2018, 0.0323, 0.0144], ["In", 0.9863, 0.7823, 0.9985], ["In", 0.2633, 0.5, 0.0121], ["In", 0.4832, 0.2819, 0.0059], ["In", 0.7526, 0.055, 0.0021], ["In", 0.5417, 0.7435, 0.0051], ["In", 0.7376, 0.5191, 0.0003], ["O", 0.2256, 0.4066, 0.5787], ["O", 0.4699, 0.0126, 0.5775], ["O", 1.0, 0.6648, 0.831], ["O", 0.9793, 0.8273, 0.6124], ["O", 0.4739, 0.4629, 0.6699], ["Si", 0.9726, 0.1403, 0.8269], ["Si", 0.5193, 0.3099, 0.8997], ["O", 0.7095, 0.5608, 0.5724], ["O", 0.0148, 0.5786, 0.6831], ["Si", 0.297, 0.7292, 0.5751], ["N", 0.5603, 0.8075, 0.7332], ["O", 0.58, 0.7099, 0.5105], ["O", 0.072, 0.1181, 0.4693], ["O", 0.8216, 0.9472, 0.5708], ["Si", 0.8009, 0.4252, 0.7067], ["Si", 0.4889, 0.7038, 0.7164], ["O", 0.6649, 0.185, 0.975], ["O", 0.2507, 0.4696, 0.7787], ["Si", 0.3515, 0.7383, 0.8917], ["O", 0.055, 0.2331, 0.8431], ["Si", 0.5308, 0.4697, 0.8242], ["O", 0.2034, 0.7657, 0.7258], ["Si", 0.3724, 0.8397, 0.6505], ["N", 0.7906, 0.7365, 0.4831], ["Si", 0.0418, 0.8311, 0.6548], ["N", 0.3334, 0.3531, 0.9906], ["O", 0.8067, 0.1384, 0.6893], ["N", 0.3949, 0.7258, 0.6781], ["B", 0.2926, 0.7753, 0.8163], ["Si", 0.1243, 0.5064, 0.6848], ["O", 0.567, 0.4119, 0.5452], ["O", 0.8813, 0.7409, 0.5524], ["O", 0.0194, 0.7576, 0.4959], ["Si", 0.5328, 0.0049, 0.6199], ["O", 0.6387, 0.6448, 0.966], ["B", 0.3861, 0.3145, 0.5071], ["O", 0.0867, 0.8557, 0.8647], ["B", 0.3612, 0.0942, 0.7137], ["O", 0.294, 0.9155, 0.6754], ["Si", 0.9148, 0.3781, 0.5268], ["O", 0.908, 0.7622, 0.8919], ["Si", 0.5914, 0.2275, 0.62], ["O", 0.8639, 0.3444, 0.6765], ["O", 0.5735, 0.6034, 0.7125], ["B", 0.669, 0.1326, 0.5045], ["B", 0.8665, 0.8646, 0.6981], ["Si", 0.09, 0.4112, 0.9169], ["N", 0.8542, 0.6451, 0.6272], ["Si", 0.9385, 0.7133, 0.5935], ["O", 0.5291, 0.0181, 0.932], ["O", 0.3623, 0.4819, 0.9298], ["O", 0.7166, 0.2675, 0.8028], ["O", 0.243, 0.691, 0.9108], ["O", 0.4049, 0.8334, 0.9192], ["Si", 0.6775, 0.6562, 0.4841], ["O", 0.8297, 0.3794, 0.7506], ["N", 0.7938, 0.3744, 0.9788], ["O", 0.4322, 0.5452, 0.8079], ["N", 0.0804, 0.9525, 0.6692], ["O", 0.2601, 0.6224, 0.5988], ["B", 0.3391, 0.86, 0.4911], ["O", 0.66, 0.9748, 0.6141], ["O", 0.3862, 0.6614, 0.7444], ["Si", 0.3003, 0.5477, 0.8119], ["Si", 0.869, 0.0266, 0.5359], ["N", 0.0849, 0.8216, 0.7866], ["O", 0.634, 0.6453, 0.4396], ["O", 0.0577, 0.4302, 0.8715], ["N", 0.9728, 0.1214, 0.5461], ["O", 0.4367, 0.6362, 0.8871], ["O", 0.002, 0.3404, 0.9395], ["O", 0.8916, 0.1188, 0.8638], ["Si", 0.1546, 0.6544, 0.9442], ["O", 0.9016, 0.939, 0.9877], ["Si", 0.5931, 0.5154, 0.6788], ["O", 0.9255, 0.1956, 0.6239], ["Si", 0.5608, 0.0724, 0.7607], ["Si", 0.8971, 0.7393, 0.8453], ["N", 0.3734, 0.2872, 0.5455], ["O", 0.5539, 0.1752, 0.7909], ["O", 0.7606, 0.0964, 0.5221], ["N", 0.3907, 0.3363, 0.4698], ["O", 0.1085, 0.4169, 0.7196], ["O", 0.5338, 0.1233, 0.6413], ["O", 0.0662, 0.3874, 0.7933], ["O", 0.7142, 0.2491, 0.6338], ["O", 0.1917, 0.754, 0.5471], ["Si", 0.8998, 0.6391, 0.6755], ["O", 0.3177, 0.3918, 0.6405], ["O", 0.5619, 0.1941, 0.8806], ["O", 0.6956, 0.767, 0.5981], ["O", 0.8223, 0.5579, 0.7019], ["O", 0.6422, 0.5836, 0.642], ["O", 0.7846, 0.6841, 0.8342], ["Si", 0.0183, 0.8299, 0.9052], ["Si", 0.498, 0.3159, 0.5674], ["O", 0.5931, 0.7833, 0.833], ["O", 0.7771, 0.2593, 0.9105], ["O", 0.4843, 0.9083, 0.6458], ["Si", 0.1935, 0.8603, 0.7585], ["O", 0.6639, 0.6634, 0.8959], ["O", 0.601, 0.3515, 0.935], ["Si", 0.8316, 0.2272, 0.6555], ["O", 0.6707, 0.419, 0.6964], ["N", 0.5731, 0.9484, 0.7914], ["O", 0.3441, 0.7991, 0.8504], ["O", 0.2045, 0.3436, 0.9217], ["O", 0.2248, 0.8612, 0.4873], ["N", 0.4475, 0.0767, 0.7341], ["Si", 0.5197, 0.8962, 0.9122], ["N", 0.1438, 0.2089, 0.5916], ["O", 0.7846, 0.3809, 0.5374], ["O", 0.8857, 0.1136, 0.945], ["O", 0.0742, 0.5887, 0.7662], ["Si", 0.4535, 0.6759, 0.5071], ["O", 0.9593, 0.4898, 0.5078], ["O", 0.5675, 0.0747, 0.5065], ["Si", 0.1383, 0.617, 0.6178], ["B", 0.5747, 0.8971, 0.8301], ["O", 0.2974, 0.8553, 0.7889], ["Si", 0.0958, 0.6843, 0.7982], ["O", 0.0403, 0.63, 0.5866], ["Si", 0.9734, 0.0187, 0.9587], ["Si", 0.2144, 0.2836, 0.5594], ["Si", 0.0177, 0.3593, 0.8353], ["N", 0.0654, 0.7612, 0.9446], ["O", 0.287, 0.5001, 0.8568], ["B", 0.762, 0.0518, 0.7106], ["Si", 0.7041, 0.8914, 0.5811], ["O", 0.4338, 0.5557, 0.4928], ["O", 0.13, 0.7247, 0.6474], ["O", 0.9029, 0.8608, 0.8258], ["Si", 0.8365, 0.3058, 0.7899], ["N", 0.4992, 0.3345, 0.6171], ["O", 0.972, 0.3334, 0.5661], ["Si", 0.2945, 0.6808, 0.7103], ["N", 0.4117, 0.9433, 0.503], ["N", 0.9306, 0.7763, 0.6867], ["N", 0.5553, 0.9511, 0.8671], ["O", 0.5548, 0.3691, 0.7957], ["Si", 0.7147, 0.2931, 0.9512], ["B", 0.429, 0.3966, 0.6423], ["O", 0.1039, 0.5352, 0.9335], ["O", 0.1836, 0.9771, 0.7388], ["Si", 0.3215, 0.3579, 0.9421], ["N", 0.4928, 0.4191, 0.8696], ["O", 0.1739, 0.645, 0.4749], ["N", 0.9063, 0.9333, 0.5012], ["O", 0.0372, 0.0289, 0.8167], ["O", 0.8864, 0.3713, 0.8276], ["N", 0.1574, 0.2651, 0.5138], ["O", 0.9333, 0.2791, 0.4924], ["Si", 0.8924, 0.7943, 0.5087], ["Si", 0.1936, 0.9903, 0.6905], ["Si", 0.0073, 0.2116, 0.5858], ["O", 0.4036, 0.706, 0.5494], ["Si", 0.7221, 0.6395, 0.6101], ["O", 0.7213, 0.0564, 0.9004], ["Si", 0.0305, 0.8987, 0.8229], ["O", 0.3822, 0.76, 0.477], ["Si", 0.5919, 0.0694, 0.8925], ["B", 0.6081, 0.2703, 0.7957], ["O", 0.5855, 0.2127, 0.572], ["Si", 0.5139, 0.9762, 0.5348], ["O", 0.9083, 0.1912, 0.7893], ["Si", 0.6866, 0.469, 0.5398], ["O", 0.324, 0.823, 0.6064], ["O", 0.6645, 0.2174, 0.4801], ["Si", 0.8246, 0.1389, 0.9028], ["O", 0.6875, 0.5284, 0.4979], ["Si", 0.3928, 0.5094, 0.8854], ["Si", 0.66, 0.6757, 0.848], ["O", 0.204, 0.6425, 0.9873], ["O", 0.9951, 0.9546, 0.9188], ["O", 0.673, 0.0764, 0.735], ["N", 0.8084, 0.9466, 0.7083], ["Si", 0.1496, 0.7527, 0.5027], ["N", 0.2327, 0.6716, 0.8116], ["O", 0.2698, 0.1091, 0.6942], ["O", 0.4074, 0.2723, 0.9218], ["O", 0.6261, 0.5593, 0.8301], ["B", 0.6375, 0.7033, 0.9311], ["Si", 0.0386, 0.1896, 0.5069], ["O", 0.6025, 0.8117, 0.936], ["B", 0.2309, 0.4242, 0.618], ["O", 0.6196, 0.8994, 0.5442], ["Si", 0.1256, 0.4656, 0.7631], ["B", 0.5694, 0.8709, 0.762], ["N", 0.1438, 0.486, 0.6369], ["O", 0.0796, 0.0755, 0.9777], ["O", 0.2317, 0.5704, 0.7006]]}, "structure_after_r2scan": {"lattice_angstrom": [[12.219, 0.0, 0.0], [0.0, 12.219, 0.0], [0.0, 0.0, 34.33]], "sites_fractional": [["In", 0.0012, 0.9591, 0.4497], ["In", 0.2286, 0.2588, 0.4545], ["In", 0.0233, 0.538, 0.4584], ["In", 0.269, 0.7009, 0.4277], ["In", 0.4788, 0.0188, 0.4529], ["In", 0.7991, 0.2363, 0.4444], ["In", 0.4997, 0.4537, 0.449], ["In", 0.7549, 0.7558, 0.4221], ["As", 0.1151, 0.3859, 0.4069], ["As", 0.3581, 0.1333, 0.4046], ["As", 0.137, 0.8594, 0.4004], ["As", 0.404, 0.5846, 0.3911], ["As", 0.649, 0.3621, 0.4043], ["As", 0.8962, 0.0988, 0.3985], ["As", 0.6105, 0.8984, 0.4012], ["As", 0.9004, 0.6188, 0.3971], ["In", 0.0025, 0.2521, 0.358], ["In", 0.2523, 0.0006, 0.3569], ["In", 0.0068, 0.754, 0.3533], ["In", 0.241, 0.4902, 0.3551], ["In", 0.5036, 0.2485, 0.3599], ["In", 0.7481, 0.0046, 0.3554], ["In", 0.5031, 0.7523, 0.3566], ["In", 0.751, 0.5002, 0.358], ["As", 0.125, 0.125, 0.3114], ["As", 0.375, 0.375, 0.3114], ["As", 0.125, 0.625, 0.3114], ["As", 0.375, 0.875, 0.3114], ["As", 0.625, 0.125, 0.3114], ["As", 0.875, 0.375, 0.3114], ["As", 0.625, 0.625, 0.3114], ["As", 0.875, 0.875, 0.3114], ["In", 0.0, 0.0, 0.2669], ["In", 0.25, 0.25, 0.2669], ["In", 0.0, 0.5, 0.2669], ["In", 0.25, 0.75, 0.2669], ["In", 0.5, 0.0, 0.2669], ["In", 0.75, 0.25, 0.2669], ["In", 0.5, 0.5, 0.2669], ["In", 0.75, 0.75, 0.2669], ["As", 0.125, 0.375, 0.2225], ["As", 0.375, 0.125, 0.2225], ["As", 0.125, 0.875, 0.2225], ["As", 0.375, 0.625, 0.2225], ["As", 0.625, 0.375, 0.2225], ["As", 0.875, 0.125, 0.2225], ["As", 0.625, 0.875, 0.2225], ["As", 0.875, 0.625, 0.2225], ["In", 0.0, 0.25, 0.178], ["In", 0.25, 0.0, 0.178], ["In", 0.0, 0.75, 0.178], ["In", 0.25, 0.5, 0.178], ["In", 0.5, 0.25, 0.178], ["In", 0.75, 0.0, 0.178], ["In", 0.5, 0.75, 0.178], ["In", 0.75, 0.5, 0.178], ["As", 0.125, 0.125, 0.1335], ["As", 0.375, 0.375, 0.1335], ["As", 0.125, 0.625, 0.1335], ["As", 0.375, 0.875, 0.1335], ["As", 0.625, 0.125, 0.1335], ["As", 0.875, 0.375, 0.1335], ["As", 0.625, 0.625, 0.1335], ["As", 0.875, 0.875, 0.1335], ["In", 0.9955, 0.0057, 0.0896], ["In", 0.2404, 0.2551, 0.0864], ["In", 0.9938, 0.5054, 0.0879], ["In", 0.253, 0.7497, 0.0892], ["In", 0.4949, 0.0006, 0.0883], ["In", 0.7463, 0.2557, 0.0889], ["In", 0.4955, 0.5052, 0.0922], ["In", 0.7494, 0.7531, 0.0879], ["As", 0.1013, 0.3745, 0.0422], ["As", 0.3707, 0.1232, 0.0416], ["As", 0.1165, 0.8683, 0.0474], ["As", 0.3873, 0.6325, 0.0446], ["As", 0.6162, 0.3868, 0.0477], ["As", 0.8877, 0.1496, 0.0457], ["As", 0.6333, 0.8904, 0.0413], ["As", 0.8703, 0.6341, 0.0388], ["In", 0.9446, 0.2983, 0.9893], ["In", 0.2039, 0.0258, 0.0084], ["In", 0.9857, 0.7758, 0.9962], ["In", 0.2577, 0.4908, 0.0104], ["In", 0.4819, 0.2787, 0.0031], ["In", 0.7553, 0.0362, 0.0033], ["In", 0.5383, 0.734, 0.0027], ["In", 0.737, 0.5056, 0.9987], ["O", 0.2242, 0.3898, 0.5756], ["O", 0.4712, 0.9911, 0.5785], ["O", 0.9938, 0.642, 0.8291], ["O", 0.9795, 0.8044, 0.61], ["O", 0.4717, 0.4449, 0.6666], ["Si", 0.9597, 0.1192, 0.8241], ["Si", 0.5041, 0.2867, 0.9009], ["O", 0.7076, 0.5379, 0.5704], ["O", 0.0164, 0.5564, 0.6809], ["Si", 0.3002, 0.7127, 0.5754], ["N", 0.5665, 0.783, 0.7325], ["O", 0.5817, 0.6944, 0.5074], ["O", 0.0703, 0.1037, 0.4664], ["O", 0.8209, 0.9263, 0.5674], ["Si", 0.7988, 0.4026, 0.7037], ["Si", 0.4919, 0.6801, 0.7169], ["O", 0.6684, 0.1609, 0.9753], ["O", 0.2459, 0.4466, 0.7796], ["Si", 0.3446, 0.7191, 0.8905], ["O", 0.0439, 0.209, 0.8415], ["Si", 0.5234, 0.447, 0.8258], ["O", 0.2042, 0.7419, 0.7245], ["Si", 0.377, 0.8182, 0.6516], ["N", 0.7941, 0.7151, 0.4815], ["Si", 0.0423, 0.8095, 0.6525], ["N", 0.3247, 0.3385, 0.9912], ["O", 0.8046, 0.1162, 0.6876], ["N", 0.3987, 0.7031, 0.6783], ["B", 0.2877, 0.7521, 0.8147], ["Si", 0.1272, 0.4858, 0.6833], ["O", 0.5656, 0.3868, 0.5416], ["O", 0.883, 0.7177, 0.5506], ["O", 0.0217, 0.7358, 0.4946], ["Si", 0.5365, 0.9833, 0.6206], ["O", 0.6373, 0.6293, 0.9657], ["B", 0.3868, 0.297, 0.5058], ["O", 0.0777, 0.8383, 0.8612], ["B", 0.3602, 0.0703, 0.7128], ["O", 0.2969, 0.8924, 0.6762], ["Si", 0.9139, 0.3589, 0.5255], ["O", 0.9011, 0.7447, 0.8893], ["Si", 0.5958, 0.2059, 0.6182], ["O", 0.8649, 0.3216, 0.6744], ["O", 0.574, 0.5778, 0.7118], ["B", 0.6705, 0.1068, 0.5007], ["B", 0.8664, 0.8417, 0.6966], ["Si", 0.0783, 0.4002, 0.9135], ["N", 0.8557, 0.6201, 0.6247], ["Si", 0.9403, 0.6894, 0.5917], ["O", 0.5186, 0.9981, 0.9315], ["O", 0.3513, 0.4635, 0.9307], ["O", 0.7099, 0.2518, 0.8018], ["O", 0.2322, 0.6744, 0.907], ["O", 0.391, 0.8188, 0.9176], ["Si", 0.679, 0.6376, 0.4821], ["O", 0.8221, 0.3587, 0.748], ["N", 0.7842, 0.3571, 0.9774], ["O", 0.4256, 0.5234, 0.8095], ["N", 0.0845, 0.9309, 0.6649], ["O", 0.2624, 0.6021, 0.5962], ["B", 0.3387, 0.8472, 0.4912], ["O", 0.6629, 0.9519, 0.6131], ["O", 0.3884, 0.6387, 0.7447], ["Si", 0.2935, 0.5262, 0.8127], ["Si", 0.8707, 0.0071, 0.5337], ["N", 0.0774, 0.7975, 0.7834], ["O", 0.6386, 0.6304, 0.437], ["O", 0.0584, 0.4102, 0.8669], ["N", 0.9746, 0.1014, 0.5437], ["O", 0.4318, 0.6176, 0.8899], ["O", 0.9822, 0.3344, 0.9339], ["O", 0.8724, 0.1037, 0.8597], ["Si", 0.1441, 0.6415, 0.9408], ["O", 0.8991, 0.9328, 0.9841], ["Si", 0.5915, 0.4948, 0.6765], ["O", 0.9288, 0.172, 0.6225], ["Si", 0.5603, 0.0484, 0.7594], ["Si", 0.8906, 0.7162, 0.8431], ["N", 0.3739, 0.2652, 0.5436], ["O", 0.5509, 0.1517, 0.7894], ["O", 0.7652, 0.079, 0.518], ["N", 0.3931, 0.3206, 0.4685], ["O", 0.1114, 0.3947, 0.7175], ["O", 0.5394, 0.1031, 0.6406], ["O", 0.0629, 0.3573, 0.7898], ["O", 0.7204, 0.2256, 0.6298], ["O", 0.1959, 0.741, 0.5468], ["Si", 0.9013, 0.6166, 0.6735], ["O", 0.3202, 0.3653, 0.6359], ["O", 0.5487, 0.1734, 0.881], ["O", 0.6972, 0.7441, 0.5952], ["O", 0.8228, 0.5345, 0.699], ["O", 0.6402, 0.5663, 0.6403], ["O", 0.7789, 0.6581, 0.8329], ["Si", 0.0094, 0.8162, 0.9018], ["Si", 0.4991, 0.2918, 0.566], ["O", 0.5889, 0.7619, 0.8331], ["O", 0.7593, 0.2445, 0.9085], ["O", 0.4885, 0.8876, 0.6468], ["Si", 0.1883, 0.8368, 0.7566], ["O", 0.661, 0.6453, 0.8957], ["O", 0.5804, 0.3199, 0.9398], ["Si", 0.8336, 0.2035, 0.654], ["O", 0.6699, 0.3959, 0.6916], ["N", 0.5719, 0.9251, 0.7907], ["O", 0.3458, 0.7716, 0.8479], ["O", 0.1881, 0.33, 0.9242], ["O", 0.2242, 0.8458, 0.4862], ["N", 0.4478, 0.0493, 0.7322], ["Si", 0.5079, 0.8775, 0.9109], ["N", 0.1447, 0.1903, 0.5889], ["O", 0.7818, 0.36, 0.5329], ["O", 0.8857, 0.1079, 0.9404], ["O", 0.0695, 0.5628, 0.765], ["Si", 0.4545, 0.6633, 0.5065], ["O", 0.9573, 0.4719, 0.5071], ["O", 0.5683, 0.0558, 0.5071], ["Si", 0.1406, 0.5958, 0.6156], ["B", 0.5708, 0.876, 0.8296], ["O", 0.2894, 0.834, 0.7881], ["Si", 0.0895, 0.6607, 0.7963], ["O", 0.0436, 0.6083, 0.5838], ["Si", 0.9697, 0.01, 0.9536], ["Si", 0.216, 0.2655, 0.5576], ["Si", 0.0134, 0.336, 0.8322], ["N", 0.0593, 0.7518, 0.9418], ["O", 0.281, 0.4822, 0.8581], ["B", 0.7618, 0.0288, 0.7094], ["Si", 0.7048, 0.8697, 0.5796], ["O", 0.4296, 0.544, 0.4918], ["O", 0.1308, 0.7031, 0.6448], ["O", 0.894, 0.8353, 0.8219], ["Si", 0.8291, 0.2871, 0.7876], ["N", 0.504, 0.3132, 0.6152], ["O", 0.9689, 0.3117, 0.5645], ["Si", 0.2977, 0.658, 0.7102], ["N", 0.4097, 0.9309, 0.5033], ["N", 0.9313, 0.7542, 0.6843], ["N", 0.5483, 0.9314, 0.8664], ["O", 0.543, 0.3445, 0.7978], ["Si", 0.7058, 0.2719, 0.9514], ["B", 0.4306, 0.3748, 0.6396], ["O", 0.089, 0.5253, 0.929], ["O", 0.1777, 0.9535, 0.737], ["Si", 0.3074, 0.3407, 0.9428], ["N", 0.486, 0.3994, 0.8718], ["O", 0.1786, 0.6303, 0.4744], ["N", 0.9087, 0.9126, 0.499], ["O", 0.0222, 0.007, 0.8136], ["O", 0.8827, 0.3531, 0.8245], ["N", 0.1581, 0.2475, 0.5117], ["O", 0.9344, 0.2619, 0.4906], ["Si", 0.8942, 0.7741, 0.5078], ["Si", 0.1936, 0.9669, 0.6891], ["Si", 0.0087, 0.1904, 0.5844], ["O", 0.4069, 0.6947, 0.5487], ["Si", 0.723, 0.6172, 0.6084], ["O", 0.7125, 0.0394, 0.9011], ["Si", 0.0204, 0.8763, 0.819], ["O", 0.3844, 0.7486, 0.4764], ["Si", 0.5832, 0.049, 0.8923], ["B", 0.6011, 0.2484, 0.7957], ["O", 0.5871, 0.1894, 0.57], ["Si", 0.5132, 0.9575, 0.5355], ["O", 0.8995, 0.1719, 0.786], ["Si", 0.6838, 0.4477, 0.5375], ["O", 0.3286, 0.8028, 0.6074], ["O", 0.6626, 0.1786, 0.4711], ["Si", 0.813, 0.1261, 0.9001], ["O", 0.6807, 0.5088, 0.4955], ["Si", 0.3864, 0.4915, 0.8868], ["Si", 0.6551, 0.6539, 0.8477], ["O", 0.1935, 0.6282, 0.9838], ["O", 0.9837, 0.9414, 0.9143], ["O", 0.673, 0.0538, 0.7341], ["N", 0.8089, 0.9241, 0.7071], ["Si", 0.1525, 0.737, 0.5028], ["N", 0.226, 0.6498, 0.8102], ["O", 0.2689, 0.0858, 0.693], ["O", 0.388, 0.2528, 0.9209], ["O", 0.6187, 0.5367, 0.8311], ["B", 0.631, 0.6845, 0.9303], ["Si", 0.0398, 0.1716, 0.5053], ["O", 0.5878, 0.7905, 0.9354], ["B", 0.2323, 0.4036, 0.6153], ["O", 0.619, 0.8797, 0.543], ["Si", 0.1233, 0.4406, 0.7615], ["B", 0.5715, 0.8449, 0.7621], ["N", 0.1481, 0.466, 0.6352], ["O", 0.0787, 0.0639, 0.9717], ["O", 0.2346, 0.5483, 0.6996]]}, "definitions": "The barrier for holes is the channel's valence edge less the insulator's, and that for electrons is the insulator's conduction edge less the channel's. By our own rule, the glass's valence edge passes over one filled level for every 20 anions, which in oxides usually puts it 0.2 to 0.7 eV under the highest, and with nitrogen can put it further. Its conduction edge passes over up to as many empty levels that are spread over fewer than ten atoms.", "notes_on_the_results": {"why_null": "Most of this design's stacks have no gap, so charge can cross their interfaces and pin the line-up. The mean barriers are left null, as are those of each stack with no gap."}, "run_times": ["r²SCAN and HSE06 on the channel's crystal in our DFT code (8 atoms): 52 s on 16 vCPUs (AMD EPYC).", "melt, quench and vibrations of the glass with PET-MAD, 6 runs (123 atoms): 1,423 to 1,888 s each on 4 vCPUs (AMD EPYC, Intel Xeon).", "r²SCAN relaxation of the glass in our DFT code, 6 runs (123 atoms): 105 to 310 s each on 16 vCPUs (AMD EPYC, Intel Xeon).", "levels of the glass in our DFT code, once with HSE06 and twice with dielectric-dependent PBE0, 6 runs (123 atoms): 286 to 684 s each on 16 vCPUs (AMD EPYC, Intel Xeon).", "melt and quench of the insulator on the channel with PET-MAD, 10 runs (279 atoms): 1,120 to 1,779 s each on 16 vCPUs (AMD EPYC).", "r²SCAN relaxation of the stack in our DFT code, 10 runs (279 atoms): 307 to 1,328 s each on 16 vCPUs (AMD EPYC, Intel Xeon)."]}